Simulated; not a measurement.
{"formula": "Zr3Zn", "space_group": "Pmma", "property": "optical response and colour of a metal", "method": {"name": "r²SCAN", "program": "dft", "known_error": "In our tests on 21 metals, its reflectance near 633 nm missed the measured one by 4 percentage points in the median, but by 19 to 28 in copper, TiN and AuAl₂, and in an earlier test by 38 in VN."}, "notes": ["The spectrum is that of independent particles, without local fields or spin–orbit coupling. The free electrons' damping isn't calculated, but taken as 0.1 eV. The transitions between bands are smeared by 0.1 eV, and their lifetimes, which would smooth peaks and dips, are left out.", "A reflectance is a flat surface's at normal incidence, and the colour is that of its mirror reflection in daylight. They and ε are means over polarisations. The film is free-standing and has that mean ε, and the sunlight is AM1.5G. The sphere is far smaller than the wavelength, and a value for a range is a mean over photon energy.", "The lowest plasmon is taken as the first energy at which ε₁ rises through zero with an ε₂ under 2, or under 5 if that zero is sharp. The strongest peak of energy loss can lie far higher. Over 8 eV ε₁ often grazes zero, so the plasmon can be many eV wide, and another zero could have counted. Its energy hasn't been tested against measurement."], "values": {"unscreened_plasma_energy_of_free_electrons_eV": 2.93, "least_unscreened_plasma_energy_over_polarisations_eV": 1.91, "polarisation_of_plasmon_and_onset": "along a", "lowest_plasmon_eV": 15.55, "interband_onset_eV": null, "reflectance_percent": {"450 nm": 57, "550 nm": 55, "633 nm": 59, "650 nm": 60}, "permittivity_at_633_nm": {"ε1": -3.8, "ε2": 22}, "interband_ε2": {"0.5 eV": 90, "0.75 eV": 61, "1 eV": 48, "1.25 eV": 35, "1.5 eV": 29, "2 eV": 21, "3 eV": 16, "5 eV": 8.5}, "plasmonic_quality_−ε1/ε2_at_633_nm": 0.18, "colour_CIELAB": {"L*": 80, "a*": 3, "b*": -1, "C*": 3}, "sunlight_absorbed_by_an_opaque_piece_percent": 38, "daylight_through_a_10_nm_film_percent": 22, "width_of_hyperbolic_range_eV": 0.0, "absorption_of_a_small_sphere_in_water_um2_per_um3": {"400 to 700 nm": 14, "700 to 1350 nm": 4.4}, "mean_interband_ε2_from_800_to_2500_nm": 49}, "structure": {"cell": {"a": 4.593, "b": 3.746, "c": 9.684}, "sites": [["Zr", "2e", 0.25, 0, 0.1132], ["Zr", "2e", 0.25, 0, 0.6607], ["Zr", "2f", 0.25, 0.5, 0.3903], ["Zn", "2f", 0.25, 0.5, 0.8815]], "relaxed_in": "r²SCAN", "starting_structure": "a calculated one from the Alexandria database"}, "ground_state": {"method": "r²SCAN", "program": "dft", "energy_above_hull_meV_per_atom": 59, "magnetic_order": "none"}, "notes_on_the_results": {"notes": ["The free electrons' plasma energy is 2.93 eV (3.4 along a, 3.3 along b and 1.9 along c). The plasmon is given for light polarised along a, where the crystal conducts best. That polarisation's ε₁ first rises through zero at 1.31 eV, but with an ε₂ of 30 that is too damped to count as a plasmon. The lowest zero that is sharp, or has little loss, is the plasmon at 15.55 eV.", "For light polarised along a, the ε₂ of the transitions between bands is already over 1 at 0.3 eV, the lowest energy that is looked at, so no onset is given. A clear window, in which it stays under 1 just above the plasmon, is looked for only where the plasmon lies under 5 eV.", "At 633 nm, depending on the polarisation, it reflects 57% along a, 58% along b and 61% along c, a contrast of 4 points.", "The absorption of a small sphere of it in water has no strong, clear peak between 0.5 and 5 eV, but rises to 61 μm² per μm³ by 5 eV. The sphere's plasmon needs ε₁ near −3.5 and a small ε₂.", "From 0.3 eV, the lowest energy that is looked at, to 0.97 eV, ε₁ is negative for one polarisation and positive for another, and that is the widest of several such stretches. But to count as hyperbolic it has to be larger in size than ε₂ in both, and no such range is 0.05 eV wide. Within that stretch it comes nearest at 0.30 eV, where ε is −93 + 214i along a, −46 + 173i along b and 50 + 123i along c.", "The remaining notes are on the crystal's structure and ground state.", "Started from a learned potential's guess instead, DFT relaxes the crystal into another form, with space group Pmma and 21.00 Å³ per atom, which is 11 meV per atom lower.", "Another structure of this formula, one built by analogy with a form of MgZr₃, in space group Pm-3m, lies 24 meV per atom below the crystal."]}, "run_times": {"this_property": ["r²SCAN single point with independent-particle optics (8 atoms, 378 k-points, 189-point k-mesh for the optics, 127 bands, k·p interpolation between the k-points): 2.0 min on 4 vCPUs (Intel Xeon)."]}}